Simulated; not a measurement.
{"formula": "Ag3MnF6", "space_group": "P2_1/c", "property": "electric field gradients and quadrupole couplings", "method": {"name": "r²SCAN+U (U = 1.7 eV on Mn)", "program": "dft", "known_error": "In our tests on 74 crystals, none a known magnet or with a U, 83 quadrupole couplings lay typically 10% from the measured ones, but small ones can be far off, and in four salts with nearly degenerate d orbitals Fe's Mössbauer splittings were mostly 1.6 to 3 times too large."}, "notes": ["The gradients are for atoms at rest. Vzz is the tensor's principal value of largest size. A coupling is the size of eQVzz/h, for the isotope's tabulated quadrupole moment Q (Stone, IAEA, INDC(NDS)-0833, 2021). A site's number counts its element's sites in the structure's order.", "The gradients are those of the magnetic state, whose order, uneven filling of the orbitals or slight distortion can give a site a gradient or an asymmetry that the structure's symmetry forbids. Where it makes a site's atoms differ, the largest is given. An NQR line leaves out the hyperfine field of that order, which would split it.", "The remaining notes are on the crystal's structure and ground state.", "In our tests on five chlorides and bromides, the gap in r²SCAN with a U was up to 1.5 eV too narrow. We have tested no fluoride, whose gap may be several eV too narrow.", "r²SCAN+U can choose the wrong magnetic order, or give one to a crystal that really has none."], "caution": "The crystal's structure or ground state is in some doubt; see the notes after the results.", "structure": {"cell": {"a": 5.83, "b": 6.022, "c": 9.174, "beta": 120.79}, "sites": [["Ag", "2a", 0, 0, 0], ["Ag", "4e", 0.1971, 0.0793, 0.7411], ["Mn", "2d", 0.5, 0, 0.5], ["F", "4e", 0.1453, 0.1705, 0.4401], ["F", "4e", 0.3093, 0.7342, 0.4412], ["F", "4e", 0.4145, 0.0421, 0.2748]], "relaxed_in": "r²SCAN+U (U = 1.7 eV on Mn)", "starting_structure": "a calculated one from the Alexandria database"}, "values": {"sites": {"Ag1": {"Vzz_1e21_V_per_m2": 7.31, "asymmetry": 0.69}, "Ag2": {"Vzz_1e21_V_per_m2": -3.14, "asymmetry": 0.76}, "Mn": {"Vzz_1e21_V_per_m2": -5.99, "asymmetry": 0.18, "Vzz_axis": "at 89° to its shortest bond (to F)", "isotope": "55Mn", "quadrupole_coupling_size_MHz": 47.8, "highest_NQR_line_MHz": 14.3}, "F1": {"Vzz_1e21_V_per_m2": 2.97, "asymmetry": 0.3}, "F2": {"Vzz_1e21_V_per_m2": 10.8, "asymmetry": 0.16}, "F3": {"Vzz_1e21_V_per_m2": 8.15, "asymmetry": 0.7}}}, "ground_state": {"method": "r²SCAN+U", "program": "dft", "energy_above_hull_meV_per_atom": 8, "magnetic_order": "ferromagnetic", "kind_of_order_is_decided_in_this_method": false}, "notes_on_the_results": {"notes": ["By Löwdin's projections, Mn's d orbitals hold 4.89 electrons, and dxy + dx²−y² − (dxz + dyz)/2 − dz² is −0.50, with z along the axis of Vzz. These counts move charge from anions to cations, so they compare only between sites with like neighbours, and to about 0.03 electron. A positive imbalance makes Vzz more positive, but uneven p orbitals, which aren't counted, often outweigh it.", "The remaining notes are on the crystal's structure and ground state.", "The magnetic order is undecided, since the lowest states are too close to rank with confidence.", "The gap depends on the order: in r²SCAN+U and on the same k-points, another state, with opposed spins and no net moment, has a gap that is 0.23 eV wider.", "The electrons with a U may settle in several states, and this is the lowest that a search found in this cell."]}, "run_times": {"this_property": ["r²SCAN+U single point with electric field gradients (20 atoms, 144 k-points, spin-polarised): 43 s on 16 vCPUs (AMD EPYC).", "r²SCAN+U single point (20 atoms, 144 k-points, spin-polarised): 53 s on 16 vCPUs (AMD EPYC).", "Together these used 26 vCPU-minutes."]}}